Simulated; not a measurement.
{"formula": "NbVCoPt", "space_group": "Pmmm", "property": "electric field gradients and quadrupole couplings", "method": {"name": "r²SCAN", "program": "dft", "known_error": "These runs use the DFT code's usual PAW data, as the ground state did."}, "notes": ["The gradients are for atoms at rest. Vzz is the tensor's principal value of largest size. A coupling is the size of eQVzz/h, for the isotope's tabulated quadrupole moment Q (Stone, IAEA, INDC(NDS)-0833, 2021).", "Spin–orbit coupling is left out, which can move the gradients at and beside Pt. In our tests it moved some heavy elements' by next to nothing, and Bi's in Bi₂Se₃ by over half.", "We haven't compared a gradient at Pt with measurement, so the known error doesn't cover it.", "The gradients are those of the magnetic state, whose order, uneven filling of the orbitals or slight distortion can give a site a gradient or an asymmetry that the structure's symmetry forbids. Where it makes a site's atoms differ, the largest is given. An NQR line leaves out the hyperfine field of that order, which would split it.", "The remaining notes are on the crystal's structure and ground state.", "r²SCAN puts the magnetic metals Cr, Fe and Co too low in energy beside many of their compounds, so one that has been made can seem unstable, most of all where that element is among its competing phases.", "r²SCAN can give a metal moments that are too large, or that the real one lacks, and can choose the wrong order."], "caution": "Some of these results are doubtful; see the notes after them.", "structure": {"cell": {"a": 3.798, "b": 3.835, "c": 3.911}, "sites": [["Nb", "1a", 0, 0, 0], ["V", "1d", 0.5, 0, 0.5], ["Co", "1f", 0.5, 0.5, 0], ["Pt", "1g", 0, 0.5, 0.5]], "relaxed_in": "r²SCAN", "starting_structure": "a calculated one from the Alexandria database"}, "values": {"sites": {"Nb": {"Vzz_1e21_V_per_m2": 1.31, "asymmetry": 0.62, "isotope": "93Nb", "quadrupole_coupling_size_MHz": 10.2, "highest_NQR_line_MHz": 1.64}, "V": {"Vzz_1e21_V_per_m2": -1.87, "asymmetry": 0.29, "isotope": "51V", "quadrupole_coupling_size_MHz": 2.35, "highest_NQR_line_MHz": 0.499}, "Co": {"Vzz_1e21_V_per_m2": 1.78, "asymmetry": 0.08, "isotope": "59Co", "quadrupole_coupling_size_MHz": 18.1, "highest_NQR_line_MHz": 3.87}, "Pt": {"Vzz_1e21_V_per_m2": -7.03, "asymmetry": 0.05, "Vzz_axis": "at 45° to its shortest bond (to V)"}}}, "ground_state": {"method": "r²SCAN", "program": "dft", "energy_above_hull_meV_per_atom": 86, "magnetic_order": "antiferromagnetic"}, "notes_on_the_results": {"notes": ["By Löwdin's projections in the DFT code, Pt's d orbitals hold 8.84 electrons, and dxy + dx²−y² − (dxz + dyz)/2 − dz² is +0.05, with z along the axis of Vzz. These counts move charge from anions to cations, so they compare only between sites with like neighbours, and to about 0.03 electron. A positive imbalance makes Vzz more positive, but uneven p orbitals, which aren't counted, often outweigh it.", "The gradient at Pt is what is left of large parts that cancel.", "At Nb, V and Co, a coarser mesh of k-points may change the gradient by up to a quarter, or by 0.04 × 10²¹ V/m² where it is small.", "The remaining notes are on the crystal's structure and ground state.", "In its magnetic order, a distortion strains the crystal by up to 0.2%, which is averaged out in the structure that is given."]}, "run_times": {"this_property": ["r²SCAN single point with electric field gradients (8 atoms, 3,388 k-points, spin-polarised): 4.9 min on 16 vCPUs (Intel Xeon).", "r²SCAN single point with electric field gradients on a coarser k-mesh as a check (8 atoms, 1,584 k-points, spin-polarised): 2.1 min on 16 vCPUs (Intel Xeon).", "r²SCAN single point (8 atoms, 784 k-points, spin-polarised): 88 s on 16 vCPUs (Intel Xeon).", "Together these used 2.3 vCPU-hours."]}}